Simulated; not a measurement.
{"formula": "In2Te3", "space_group": "C2/m", "property": "Bader charges", "method": {"name": "r²SCAN+rVV10, with Bader's analysis of the density", "program": "our DFT code", "known_error": "In our tests on over 100 crystals, our DFT code's and VASP's mean charges of an element differed by 0.01 e in the median, and by about 0.3 e at most, in perchlorates, where our DFT code's match a calculation with all the electrons."}, "notes": ["Sites are numbered by element in the order of the structure's list, and are given only where an element's atoms differ by 0.05 e or more.", "A Bader charge is not an oxidation state: in a salt it's usually smaller, and in an alloy it also counts how the atoms share the space.", "Our own script averages the atoms' charges, and gives any maximum of the density on a bond between two like atoms of a non-metal or metalloid to those atoms.", "The values leave out spin–orbit coupling.", "The remaining notes are on the crystal's structure and ground state.", "Without spin–orbit coupling, a narrow gap in r²SCAN+rVV10 of a compound of Sb, Te, Hg or Tl can be too wide as well as too narrow."], "caution": "The crystal's structure or ground state is in some doubt; see the notes after the results.", "values": {"mean_charges_e": {"In": 0.83, "Te": -0.55}, "charges_of_unlike_sites_e": {"In1": 0.88, "In2": 0.79, "Te1": -0.52, "Te2": -0.6, "Te3": -0.55}, "mean_basin_volumes_Å3": {"In": 23.5, "Te": 43.7}}, "structure": {"cell": {"a": 15.112, "b": 4.231, "c": 11.282, "beta": 98.32}, "sites": [["In", "4i", 0.1606, 0, 0.4167], ["In", "4i", 0.3292, 0, 0.9351], ["Te", "4i", 0.1372, 0, 0.8976], ["Te", "4i", 0.3464, 0, 0.3999], ["Te", "4i", 0.4236, 0, 0.745]], "relaxed_in": "r²SCAN+rVV10", "starting_structure": "a calculated one from the Open Quantum Materials Database"}, "ground_state": {"method": "r²SCAN+rVV10", "program": "our DFT code", "energy_above_hull_meV_per_atom": 49, "magnetic_order": "none"}, "notes_on_the_results": {"notes": ["The remaining notes are on the crystal's structure and ground state.", "The crystal lies 49 meV per atom above another structure of this formula, one from our own calculations in space group Cc."]}, "run_times": {"this_property": ["Our DFT code, r²SCAN+rVV10 single point with Bader charges (10 atoms, 120 k-points): 12 s on 16 vCPUs (AMD EPYC)."]}}